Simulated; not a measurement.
{"formula": "Pd2VO6", "space_group": "P4_2/mnm", "property": "a calculation that gave no result", "of": {"calculation": "magnetocrystalline anisotropy", "settings": {"functional": "r2SCAN", "self-consistent": false}}, "method": {"name": "magnetocrystalline anisotropy, for the crystal as relaxed in r²SCAN", "program": "dft"}, "notes": ["The remaining notes are on the crystal's structure and ground state.", "r²SCAN can choose the wrong magnetic order, or give one to a crystal that really has none."], "caution": "The crystal's structure or ground state is in some doubt; see the notes after the results.", "structure": {"cell": {"a": 4.522, "c": 9.105}, "sites": [["Pd", "4e", 0, 0, 0.3327], ["V", "2a", 0, 0, 0], ["O", "4f", 0.2994, 0.2994, 0], ["O", "8j", 0.3108, 0.3108, 0.3409]], "relaxed_in": "r²SCAN", "starting_structure": "a calculated one from the Alexandria database"}, "ground_state": {"method": "r²SCAN", "program": "dft", "energy_above_hull_meV_per_atom": 48, "magnetic_order": "antiferromagnetic"}, "notes_on_the_results": {"notes": ["The anisotropy is not settled, since the spins' response to spin–orbit coupling could not be solved in second variation. Self-consistent runs, which don't need that response, weren't made.", "The remaining notes are on the crystal's structure and ground state.", "Without a U, the gap in r²SCAN of a compound with moments on an open d shell can be several times too narrow."]}, "run_times": {"this_calculation": ["r²SCAN single point with force-theorem magnetic anisotropy, stopped by an error (36 atoms, 108 k-points, spin-polarised): 3.0 min on 16 vCPUs (AMD EPYC).", "r²SCAN single point (36 atoms, 108 k-points, spin-polarised): 68 s on 16 vCPUs (AMD EPYC).", "pymatgen, Ewald sums of magnetic dipoles: 1 s on 4 vCPUs (Intel Xeon).", "Together these used 66 vCPU-minutes."]}}